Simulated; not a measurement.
{"formula": "YMnSb3", "space_group": "Pbcm", "property": "relaxed structure and formation energy", "method": {"name": "r²SCAN", "program": "dft", "known_error": "On magnetic metals in our tests, it missed measured formation enthalpies by 0.08 eV per atom and volumes by 2% on average. Its competing phases and elements may have used any of our builds. Put on one zero, their energies agreed within 0.13 meV per atom in nine of ten, but about one magnetic run in fifty ended in another state."}, "notes": ["A learned potential took the relaxation's first steps, and DFT finished it. No distortion of lower symmetry was looked for, except any that an order of spins or orbitals brings, so the crystal may be unstable against one.", "The values with spin–orbit coupling rest on a further run, with no atom moved and the spins started along c. All the others leave it out.", "The hull is built from a list of measured and predicted phases of these elements, in the same method. Most of those were relaxed by a learned potential and then loosely by DFT, which in a few left the potential's cell as it was.", "In our tests the cohesive energies of 22 transition metals missed by 0.4 eV per atom on average, and a compound carries its elements' errors in proportion.", "The states at the Fermi level are averaged over about 0.1 eV.", "A label such as Sb1 counts that element's sites, in the structure's order.", "Our list of phases has no other structure of this formula, so none was compared.", "r²SCAN can give a metal moments that are too large, or that the real one lacks, and can choose the wrong order."], "caution": "Some of these results are doubtful; see the notes after them.", "structure": {"cell": {"a": 12.896, "b": 6.234, "c": 6.084}, "sites": [["Y", "4d", 0.1872, 0.0059, 0.25], ["Mn", "4c", 0.5937, 0.25, 0], ["Sb", "4c", 0.9981, 0.25, 0], ["Sb", "4d", 0.2678, 0.5057, 0.25], ["Sb", "4d", 0.4321, 0.1071, 0.25]], "relaxed_in": "r²SCAN", "before_relaxation": {"source": "a calculated one from the Alexandria database", "space_group": "Pbcm", "cell": {"a": 12.735, "b": 6.233, "c": 6.025}, "sites": [["Y", "4d", 0.189, 0.0041, 0.25], ["Mn", "4c", 0.5959, 0.25, 0], ["Sb", "4c", 0.9978, 0.25, 0], ["Sb", "4d", 0.2719, 0.5002, 0.25], ["Sb", "4d", 0.4353, 0.1038, 0.25]]}}, "values": {"formation_energy_eV_per_atom": -0.588, "energy_above_hull_meV_per_atom": 66, "cohesive_energy_eV_per_atom": 3.58, "band_gap_eV": 0.0, "states_at_fermi_level_per_eV_per_atom": 0.36, "unenhanced_sommerfeld_coefficient_mJ_per_K2_per_mol_of_atoms": 0.86, "density_g_per_cm3": 6.91, "volume_Å3_per_atom": 24.45, "magnetic_order": "ferromagnetic", "kind_of_order_is_decided_in_this_method": false, "net_moment_μB_per_formula_unit": 3.19, "formation_energy_with_spin_orbit_eV_per_atom": -0.588, "band_gap_with_spin_orbit_eV": 0.0, "states_at_fermi_level_with_spin_orbit_per_eV_per_atom": 0.35, "dimensions_of_bonding": 3, "is_polar": false, "nearest_neighbours_Å": {"Mn–Sb": 2.72, "Sb–Sb": 3.04, "Y–Sb": 3.22}, "neighbours": {"Y": "9 Sb at 3.22 to 3.29 Å and 2 Mn at 3.58 Å", "Mn": "6 Sb (2 at 2.72, 2 at 2.73 and 2 at 2.80 Å), 2 Mn at 3.04 Å and 2 Y at 3.58 Å", "Sb1": "4 Sb (2 at 3.04 and 2 at 3.12 Å) and 4 Y at 3.25 Å", "Sb2": "2 Mn at 2.80 Å (66° apart), 4 Y (2 at 3.22, 1 at 3.28 and 1 at 3.29 Å) and 1 Sb at 3.27 Å", "Sb3": "4 Mn (2 at 2.72 and 2 at 2.73 Å), 1 Y at 3.22 Å and 1 Sb at 3.27 Å"}, "lowest_mixture_of_other_formulas": [{"formula": "MnSb", "space_group": "P6_3/mmc", "share_of_atoms": 0.4, "formation_energy_eV_per_atom": -0.235, "structure_is_from": "the Materials Project"}, {"formula": "YSb", "space_group": "Fm-3m", "share_of_atoms": 0.4, "formation_energy_eV_per_atom": -1.399, "structure_is_from": "the Materials Project"}, {"formula": "Sb", "share_of_atoms": 0.2}], "energy_above_that_mixture_meV_per_atom": 66}, "notes_on_the_results": {"notes": ["The formation energy is relative to hcp Y (ferromagnetic in r²SCAN, unlike the real metal; the moments lower that metal by about 40 meV per Y atom), antiferromagnetic δ-Mn (lower in r²SCAN than its usual form) and rhombohedral Sb.", "The relaxed crystal is itself among the listed phases, one from Alexandria.", "The magnetic order is undecided, since the lowest states are too close to rank with confidence."]}, "run_times": {"relaxation_and_ground_state": ["The learned potential PET-OMat, first guess at the structure, which DFT may not use (20 atoms): 8 s on 4 vCPUs (AMD EPYC).", "r²SCAN single point (20 atoms, 18 k-points, spin-polarised): 28 s on 4 vCPUs (AMD EPYC).", "r²SCAN single point, 25 runs (spin-polarised): from 17 s (20 atoms, 100 k-points, light settings) to 3.2 min (80 atoms, 32 k-points, light settings) on 16 vCPUs, summing to 19 min.", "r²SCAN relaxation, 4 runs (spin-polarised): from 37 s (20 atoms, 72 k-points, 6 steps) to 3.4 min (40 atoms, 98 k-points, 5 steps) on 16 vCPUs (AMD EPYC), summing to 6.7 min.", "r²SCAN single point with band energies (20 atoms, 196 k-points, bands at 110 k-points, spin-polarised): 1.7 min on 16 vCPUs (AMD EPYC).", "r²SCAN single point with density of states (20 atoms, 75 k-points, 600-point k-mesh for the density of states, spin-polarised): 39 s on 16 vCPUs (AMD EPYC).", "r²SCAN+SOC single point with density of states (20 atoms, 75 k-points, 600-point k-mesh for the density of states): 3.0 min on 16 vCPUs (AMD EPYC).", "Together these used 8.3 vCPU-hours."]}}